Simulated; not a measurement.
{"formula": "Fe14O15", "space_group": "P-1", "property": "band gap", "method": {"name": "HSE06, without phonons or spin–orbit coupling", "program": "dft", "known_error": "In our tests on 44 magnetic insulators of 3d metals, HSE06 missed the measured gap, mostly an edge of absorption, by 0.7 eV on average, and was usually too wide."}, "notes": ["The remaining notes are on the crystal's structure and ground state.", "r²SCAN+U can choose the wrong magnetic order, or give one to a crystal that really has none.", "With a U, an order of the d orbitals can distort a crystal far more than it really does."], "caution": "The crystal's structure or ground state is in some doubt; see the notes after the results.", "structure": {"cell": {"a": 6.807, "b": 6.823, "c": 8.019, "alpha": 114.44, "beta": 114.88, "gamma": 90.29}, "sites": [["Fe", "2i", 0.0416, 0.431, 0.6764], ["Fe", "2i", 0.1194, 0.304, 0.0007], ["Fe", "2i", 0.1605, 0.1682, 0.3208], ["Fe", "2i", 0.2441, 0.0412, 0.6729], ["Fe", "2i", 0.3023, 0.8813, 0.9974], ["Fe", "2i", 0.3706, 0.7602, 0.3264], ["Fe", "2i", 0.4302, 0.6312, 0.6736], ["O", "1a", 0, 0, 0], ["O", "2i", 0.0914, 0.8851, 0.3464], ["O", "2i", 0.112, 0.7311, 0.6503], ["O", "2i", 0.1723, 0.6104, 0.9893], ["O", "2i", 0.263, 0.4572, 0.333], ["O", "2i", 0.3322, 0.3256, 0.6382], ["O", "2i", 0.3756, 0.1692, 0.9831], ["O", "2i", 0.4564, 0.0817, 0.3306]], "relaxed_in": "r²SCAN+U (U = 2.5 eV on Fe)", "starting_structure": "a calculated one from the Materials Project"}, "values": {"band_gap_eV": 1.91, "gap_type": null, "least_direct_gap_eV": null, "sizes_of_the_largest_moments_within_atomic_spheres_μB": {"Fe": 3.99}}, "ground_state": {"method": "r²SCAN+U", "program": "dft", "energy_above_hull_meV_per_atom": 29, "band_gap_eV": 1.4, "magnetic_order": "antiferromagnetic"}, "notes_on_the_results": {"notes": ["Whether the gap is direct is left open, since the calculated cell, of 58 atoms, is nearly 30 copies of a smaller one, whose bands it folds together.", "The remaining notes are on the crystal's structure and ground state.", "The crystal's relaxation began in space group I4/m with 29 atoms in the primitive cell, and didn't keep that symmetry.", "The lowest calculated mixture of competing phases rests on the fitted energy of Fe, with which that metal's compounds are usually off by 0.1 eV for each of its atoms, and seldom by over 0.3. Alloys and other metal-rich compounds of Fe are left out in r²SCAN+U, and one of them might lower the mixture."]}, "run_times": {"this_property": ["HSE06 single point with band energies (58 atoms, 8 k-points, bands at 5 k-points, spin-polarised): 1.8 min on 32 vCPUs (AMD EPYC)."]}}